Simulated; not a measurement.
{"step": "SiH2I2* → SiHI2* + H*", "covered_by": "Cl*, 14 in the cell, or 9.2 a nm²", "face": "TaSi₂(10-12)", "about": "Part of a network of reactions for the thermal atomic layer deposition of TaSi2 on itself. The slab was cut from the crystal at rev-vdW-DF2's lattice (a = 4.800, c = 6.586 Å), and is 7.6 Å thick, with its lowest 52% of atoms held and Si outermost. In rev-vdW-DF2 it had the lowest surface energy of 24 endings of 6 low-index faces that aren't polar, each in its smallest cell, at chemical potentials midway between those of the film's equilibria with its two neighbouring solids. In rev-vdW-DF2's tests of this slab with Cl, CO and an adatom, a finer k-mesh than the energies' moved an energy of adsorption by up to 0.009 eV (0.6%), a wider cell (where the site was the same) by 0.01 eV (0.7%), and more held layers by 0.06 eV (3.8%), where the percentages are of those energies' mean size.", "method": "Plane-wave PAW DFT in our DFT code. rev-vdW-DF2 made the structures and vibrations, from starts that learned potentials proposed, and r²SCAN+rVV10, optB88-vdW and RPBE are single points on those structures. optB88-vdW is close kin to rev-vdW-DF2, so their agreement shows little. RPBE has no dispersion, so it binds large fragments too weakly, to the slab and to each other. A star marks what is adsorbed. Energies are electronic, with no zero-point energy unless they say so. PET-MAD ran with D3 dispersion. The slab is Ta27Si60, with its lowest 45 atoms held, in a cell of 1.53 nm² by 27.5 Å, with a dipole correction. Its k-mesh is 2×2 shifted for structures and 3×3 shifted for energies, which are extrapolated from a Gaussian smearing of 0.2 eV. Each energy had a search for lower electronic states. rev-vdW-DF2's also tested for a magnet, and the other methods have spin only where it found one. In a bond or a structure the slab's atoms are marked (s) and the layer's (l), and z is from the slab's highest atom under the layer alone. Atoms count as bonded within 1.22 times the sum of their covalent radii plus 0.1 Å, and hollows of different stacking aren't told apart. Wavenumbers are with the slab held still, so by the reduced mass the stretch of a bond to one of its atoms is too low, by up to about half where that atom is much the lighter. The layer is held still too, so the stretch of a heavy atom's bond to one of its light atoms can be several times too low. The layer's copies are spectators, and whatever the equation names is added to them. Every structure has that same count, which stay whole on the slab but are arranged anew, and its energy is taken against the layer alone, as its own search arranged it, which needn't be the lowest way. What is added can squeeze the spectators into the rest of a small cell, which can cost more than on a wide face at this coverage. Only a metal atom that is added, bare or in a complex, may bond to spectators, and not if one of its ligands is their like. Any other bond to one counts as another species, and so as another step. Whether such a layer would form, or last at a process's temperature, isn't tested here. Each reactant and product is at its lowest found, in a cell of its own with the whole layer. But SiH2I2* was sought by landing the free molecule, so a lower form may lie behind a barrier. A path may pass through such a form, and the values still count from the given one.", "the_layer_alone_in_rev-vdW-DF2": {"copies_by_their_bonds": {"Cl to 1 Si and 1 Ta": 8, "Cl to 1 Si": 6}, "it_rebuilds_the_face": "It moves atoms of the slab by up to about 1.4 Å."}, "search": "The learned potential PET-MAD began 18 scans and 40 guesses with the bonds half made, tried tops in 112 further arrangements of the spectators, and refined the lowest. DFT tried 3 of its lowest paths, and a lower one may exist. Moves between sites, of the spectators too, are taken to be faster than the step.", "known_errors": ["Against 15 barriers of small molecules on Ru, Rh, Ir and NiAl, derived from measurements (three are those of functionals that match molecular beams, one of them RPBE), the mean absolute error was 0.41 eV (46% of the mean size) in rev-vdW-DF2, 0.50 (55%) in r²SCAN+rVV10, 0.35 (39%) in optB88-vdW and 0.16 (18%) in RPBE. On average rev-vdW-DF2 put the 7 from the gas 0.56 eV (77%) too low, the 5 splittings on the surface 0.29 eV (31%) too low and the 3 recombinations 0.28 eV (22%) too high. In rev-vdW-DF2, 29 differences between them of over 0.2 eV (0.87 on average) were 58% off, and 86% had the right sign. So rev-vdW-DF2 missed our pass mark (0.2 eV and 25%, with differences under 50% off and 85% right in sign). RPBE met it. Trends between faces are barely tested. No measured case had a halogen, a precursor or a large ligand, or was on Mo or a silicide.", "That check is of clean faces. Among spectators only two values were checked, water's binding among O on Ru and CO's barrier to burning among O on Rh (with 0.44 of a layer, against the measured 0.5), and the mean absolute error was 0.18 eV (20% of the mean size) in rev-vdW-DF2, 0.33 (37%) in r²SCAN+rVV10, 0.18 (21%) in optB88-vdW and 0.27 (30%) in RPBE. These are too few for a pass.", "A lower arrangement may exist. A fragment that is no step's reactant has seldom had such a start.", "Of 161 random states and tops on covered faces, a search twice as long from another seed found one lower by over 0.1 eV for 29 (18%), by 1.12 eV at most, and only a higher one for 25. It found one for 1 of the 2 that had none.", "In 14 random cases with no spin in the narrower cells, VASP's r²SCAN+rVV10 gave the saddles' heights over their two ends within 0.008 eV of this program's on average (1.0% of their mean size), and 0.04 eV at worst."], "outcome": "The top is a saddle that was converged on DFT's forces, with a negative curvature along its mode. DFT relaxations from its two sides gave the structures before and after it. Those could stop at 0.05 eV/Å, so either may be a shelf and no true minimum.", "top_above_the_reactants_eV": {"covered": {"r²SCAN+rVV10": 2.32, "optB88-vdW": 2.0, "RPBE": 3.06}, "clean": {"rev-vdW-DF2": 0.02, "r²SCAN+rVV10": 0.01, "optB88-vdW": 0.16, "RPBE": -0.13}}, "top_above_the_free_molecule_eV": {"covered": {"r²SCAN+rVV10": 1.95, "optB88-vdW": 1.52, "RPBE": 3.24, "signs": "agree"}, "clean": {"rev-vdW-DF2": -1.14, "r²SCAN+rVV10": -1.14, "optB88-vdW": -0.99, "RPBE": -0.07}}, "top_above_the_products_eV": {"covered": {"r²SCAN+rVV10": 1.43, "optB88-vdW": 1.1, "RPBE": 1.1}, "clean": {"rev-vdW-DF2": 0.48, "r²SCAN+rVV10": 0.52, "optB88-vdW": 0.56, "RPBE": 0.39}}, "reaction_energy_eV": {"covered": {"rev-vdW-DF2": 0.77, "r²SCAN+rVV10": 0.89, "optB88-vdW": 0.9, "RPBE": 1.95, "range": "1.18 eV, 105% of their mean size (0.13 eV without RPBE)", "signs": "agree"}, "clean": {"rev-vdW-DF2": -0.46, "r²SCAN+rVV10": -0.51, "optB88-vdW": -0.41, "RPBE": -0.52}}, "rise_of_the_top_from_the_clean_face_eV": {"r²SCAN+rVV10": 3.1, "optB88-vdW": 2.5, "RPBE": 3.31, "signs": "agree"}, "rates": {"about": "By transition-state theory, at kT/h over the highest in free energy of the top and the two sides, with no tunnelling, diffusion or count of equivalent paths. Where two fragments meet, a constant is per site, and is to be multiplied by both coverages. The adsorbate's atoms vibrate harmonically on a rigid slab, with imaginary modes and those under 50 cm⁻¹ raised to that, which understates the entropy of what is loosely bound. They leave out the layer's own vibrations and the entropy of its arrangements.", "°C": [200, 300, 400], "forward": {"rev-vdW-DF2_zero_point_change_to_the_top_eV": -0.1, "rev-vdW-DF2_prefactor_over_the_top_at_300_°C_per_s": "3.0e+12", "log10_rate_constant_per_s": {"rev-vdW-DF2": [-7.4, -3.9, -1.4], "r²SCAN+rVV10": [-11.3, -7.1, -4.1], "optB88-vdW": [-7.9, -4.3, -1.7], "RPBE": [-19.1, -13.5, -9.6], "range": [11.7, 9.6, 8.2], "range_without_RPBE": [3.9, 3.2, 2.7]}}, "backward": {"rev-vdW-DF2_zero_point_change_to_the_top_eV": -0.11, "rev-vdW-DF2_prefactor_over_the_top_at_300_°C_per_s": "1.9e+13", "log10_rate_constant_per_s": {"rev-vdW-DF2": [1.6, 3.7, 5.2], "r²SCAN+rVV10": [-0.9, 1.7, 3.5], "optB88-vdW": [2.6, 4.5, 5.9], "RPBE": [2.6, 4.5, 5.9], "range": [3.5, 2.8, 2.4], "range_without_RPBE": [3.5, 2.8, 2.4]}}, "from_the_gas": {"about": "Of an ideal gas that is trapped at every collision, and then either leaves or takes this step, on 15 sites a nm². It assumes a free way to where the path begins, which may be a ready hole in the layer, so the real chance may be orders of magnitude lower.", "collisions_per_site_and_s_at_10_Pa": [4800.0, 4400.0, 4000.0], "log10_chance_per_collision_if_the_way_in_is_free": {"rev-vdW-DF2": [-21.1, -18.1, -15.9], "r²SCAN+rVV10": [-24.8, -21.1, -18.5], "optB88-vdW": [-20.2, -17.3, -15.2], "RPBE": [-38.5, -32.4, -28.1], "range": [18.3, 15.1, 12.9], "range_without_RPBE": [4.6, 3.8, 3.3]}}}, "in_rev-vdW-DF2": {"apart": {"SiH2I2*": "it lies clear of the slab", "H*": "H to 1 Si and 1 Ta", "SiHI2*": "Si to 1 Si"}, "along_the_path": {"before": {"eV_against_the_top_on_the_structures_mesh": -0.97, "parting_Si2–H4_Å": 1.5, "bonded": "no bond to the slab"}, "top": {"eV_against_the_top_on_the_structures_mesh": 0.0, "parting_Si2–H4_Å": 1.91, "bonded": "Si to 1 Si; H to 1 Si"}, "after": {"eV_against_the_top_on_the_structures_mesh": -0.66, "bonded": "Si to 1 Si; H to 1 Si and 1 Ta"}}, "at_the_top": {"bonds_to_the_slab_Å": {"Si2–Si(s)": [2.7], "H4–Si(s)": [1.68]}, "own_bonds_Å": {"I1–Si2": 2.48, "Si2–H3": 1.49, "Si2–H4": 1.91, "Si2–I5": 2.46}, "bader_charge_e": -0.23, "bader_charges_e": {"I1": -0.4, "Si2": 1.66, "H3": -0.59, "H4": -0.53, "I5": -0.38}, "work_function_eV": {"the_layer_alone": 5.46, "with_it": 5.34}, "wavenumbers_cm-1": "862i 29 38 42 57 59 97 158 311 355 633 658 703 1348 2130", "to_the_nearest_spectators_Å": ["H3–Cl(l) 2.95", "Si2–Cl(l) 3.31", "Si2–Cl(l) 3.35"], "structure_Å": "I1 0.00 0.00 3.24; Si2 2.17 -0.58 2.19; H3 2.39 -2.03 2.44; H4 1.38 -0.28 0.48; I5 3.80 0.67 3.54; Si(s) 2.66 -0.86 -0.45; Cl(l) 3.09 -4.26 0.64; Cl(l) 2.63 2.28 0.57; Cl(l) 0.29 -2.98 0.81"}}, "notes": ["SiH2I2* is bound differently on the clean face (I to 1 Si and 1 Ta; Si to 1 Si; I to 1 Ta), so the two faces' values are of unlike states.", "The clean face's top is no saddle.", "The two faces' tops are bound in unlike ways, so their difference includes a change of path.", "Where a top lies below the reactants or the products, the barrier is only the rise to the higher of those.", "In RPBE the reactant lies above the free molecule at this structure, so barriers and rates from that state mean little there."], "doubts": ["Some of these results are doubtful; see the notes after them."], "notes_on_the_results": {"doubts": ["SiH2I2*, with the layer, moves an atom of the slab by about 2.0 Å, so it doesn't simply lie on the face as that was cut.", "On PET-MAD 21 of 112 starts of SiH2I2* broke up, so it may split where it reaches the slab, as most of those starts put it in a ready hole in the layer. Its state is only the lowest that stayed whole.", "In rev-vdW-DF2 3 of 5 starts of SiH2I2* on the clean face didn't stay as they were. The lowest of those became SiHI* + H* + I*, 0.74 eV below the given state, which may be short-lived.", "On PET-MAD 26 of 112 starts of SiH2I2* on the clean face broke up, so it may split as it lands. Its state is only the lowest that stayed whole.", "H*, with the layer, moves an atom of the slab by about 1.41 Å, so it doesn't simply lie on the face as that was cut.", "SiHI2*, with the layer, moves an atom of the slab by about 1.56 Å, so it doesn't simply lie on the face as that was cut.", "In rev-vdW-DF2 2 of 5 starts of SiHI2* on the clean face didn't stay as they were. The lowest of those became SiHI* + I*, 0.58 eV below the given state, which may be short-lived.", "The top, with the layer, moves an atom of the slab by about 1.53 Å, so it doesn't simply lie on the face as that was cut.", "The layer itself may not last. In rev-vdW-DF2 a structure of it in which one of the slab's atoms left its site lay 0.32 eV lower, and was set aside."]}, "run_times": ["a search for a fragment's layers with the learned potential PET-MAD (108 atoms): 3,490 s on 16 vCPUs (AMD EPYC).", "anneals by molecular dynamics, and relaxations with a learned potential, and not DFT (101 atoms): 125 s on one shared H100.", "relaxations with a learned potential, and not DFT (101 atoms): 1 s on one shared H100.", "rev-vdW-DF2 relaxation of a slab in our DFT code, 5 runs (101 atoms): 83 to 196 s each on 16 vCPUs (AMD EPYC).", "rev-vdW-DF2 single point on a slab in our DFT code, with a search for lower electronic states, 4 runs (101 to 106 atoms): 53 to 532 s each on 16 vCPUs (AMD EPYC).", "a search for a fragment's poses with the learned potential PET-MAD (92 atoms): 1,098 s on 16 vCPUs (AMD EPYC).", "a search for a step's saddles with the learned potential PET-MAD, 2 runs (92 to 106 atoms): 696 to 2,461 s each on 16 vCPUs (AMD EPYC).", "a search for a fragment's poses among spectators with the learned potential PET-MAD (106 atoms): 839 s on 16 vCPUs (Intel Xeon).", "rev-vdW-DF2 search for a saddle and its ends in our DFT code, with the learned potential PET-MAD choosing the steps (106 atoms): 2,166 s on 16 vCPUs (AMD EPYC).", "r²SCAN+rVV10 single point on a slab in our DFT code, with a search for lower electronic states, 2 runs (101 to 106 atoms): 284 to 348 s each on 16 vCPUs (AMD EPYC, Intel Xeon).", "optB88-vdW single point on a slab in our DFT code, with a search for lower electronic states, 2 runs (101 to 106 atoms): 89 to 117 s each on 16 vCPUs (AMD EPYC).", "RPBE single point on a slab in our DFT code, with a search for lower electronic states, 2 runs (101 to 106 atoms): 97 to 202 s each on 16 vCPUs (AMD EPYC, Intel Xeon).", "rev-vdW-DF2 force constants of an adsorbate by finite differences in our DFT code (106 atoms): 1,354 s on 16 vCPUs (Intel Xeon)."]}